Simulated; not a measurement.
{"subject": "A step of wet etching: the Si–O bond of SiF₃–OGe(OH)₃, attacked in water by H₃PO₄, with 3 further water molecules", "context": "The cluster is a free molecule that stands for one site of SiGe's oxide, with no lattice to hold it. The etchant is met in hot phosphoric acid. Clusters and etchants are crossed systematically, so this needn't be a workable etch, and one step's rate isn't a film's etch rate.", "cluster_smiles": "[OH][Ge]([OH])([OH])[O:2][Si:1](F)(F)F", "etchant_smiles": "[OH:3]P(O)(O)=O", "numbered_atoms": "1 is the centre, 2 leaves it, and 3 or an atom like it attacks. Protons on N, O, S and halogens are free to move, so the names are of the starting forms.", "total_charge": 0, "method": {"search": "A learned potential (OrbMol-v2), with a correction for the solvent that we fitted to DFT, searched at random for the complexes, intermediates and saddles, with protons passing directly or by way of the other molecules. It kept only paths on which the named etchant breaks the named bond, though a water may bind the centre too, and which leave the cluster's other bonds whole. So an attack by another of the molecules, on another bond or on a capping group may be faster. Most of that search ran on a quicker network that we taught to copy the potential, which then refined the lowest. All structures are closed shells, so no path by way of radicals, or of the solid's own electrons and holes, was searched.", "structures_and_vibrations": "B3LYP-D4 in PySCF, in a C-PCM continuum of water with SMD's radii (but at least 2 Å for metals), then converged the lowest candidates, followed each saddle downhill to both its ends by relaxations in short steps, and gave the vibrations, by differences of its forces. Its basis is def2-SVP on H to F, and def2-TZVP on heavier atoms without the main groups' f functions, with diffuse functions on N, chalcogens and halogens. Every structure, vibration and energy here is from DFT or beyond. ", "energies": "Final energies are single points by PySCF, in the def2-TZVPD basis with density fitting, in SMD's continuum of water at 25 °C, with SMD18's radii for Br and I and at least 2 Å for each metal. Elements past Kr have def2's scalar-relativistic core potentials, and there is no other relativity, no spin–orbit coupling and no counterpoise correction. The second continuum is C-PCM, with 1.2 times the van der Waals radii (1.32 Å for H, and at least 2.4 Å for metals) and no surface tensions. The values in a vacuum are on the same structures. There most ions with two or more negative charges don't bind their last electrons, which only the basis holds in. CCSD(T) is a composite estimate of its basis limit in a vacuum, with ωB97M-V's solvation energy added: Hartree–Fock in quadruple zeta, MP2's correlation extrapolated from triple and quadruple zeta (both by PySCF), and Psi4's DLPNO-CCSD(T) less its local MP2 in triple zeta, with its normal cut-offs, but for a tight one on pairs and looser ones on triples. The bases are jun-cc-pV(n+d)Z for H, B to F and Al to Cl, cc-pwCVnZ for the d block, and aug-cc-pwCVnZ less its highest diffuse shell for the heavier p block, with core potentials from Cu on. The d block's outer cores and the heavier p block's d shells are correlated, and other cores are frozen. On 14 small reactions of ours, the local approximation was 0.014 eV (0.6% of their mean size) from canonical CCSD(T) on average, and at most 0.04 eV (3%), and bound every complex a little too weakly.", "charges_and_bond_orders": "Charges, Wiberg's bond orders (both in intrinsic atomic orbitals) and frontier levels are ωB97M-V's in SMD. Atoms are numbered by their lines in that point's own structure, and angles are in degrees.", "free_energies": "A free energy adds to each method's energy the zero-point and thermal terms of a rigid rotor and harmonic oscillator, with Grimme's free-rotor entropy for soft modes, at 1 mol/L. Each state is the lowest arrangement that was found for it, with no symmetry number or entropy of conformers, so values are for one bond. Changes of conformer and of hydrogen bonds, the moves of protons away from an intermediate's centre or within the reactants' and products' complexes, and a metal's uptake of water are all taken to be fast.", "barriers_and_rates": "The barrier is the largest rise in free energy along the path, from the separate reactants, their complex, or any intermediate that is reached before that rise's top. B3LYP-D4, with estimated thermal terms, judges which minima off the path are so reached. But where such a minimum seemed deep enough to raise the barrier, and its way in lay within about 30 kJ/mol of that top, ωB97M-V at 25 °C settles it for all methods. Every method's barrier is along the path that is lowest by ωB97M-V, which needn't be its own lowest. Rates are Eyring's, with no tunnelling or recrossing. The continuum is that of pure water at 25 °C at every temperature, which is a rough stand-in for a hot or concentrated bath, and its own entropy is counted in the energy. Bringing molecules together costs a gas's entropy here, so a barrier from the separate reactants probably grows too fast with temperature, by roughly 15 kJ/mol in 100 K, and these rates give no reliable activation energy."}, "known_errors": "These calculations missed their check against measurements, in every method. On 31 measured rates of molecules in water, ωB97M-V's barriers are 13 kJ/mol (17%) off on average, which is over a hundredfold in rate. It orders 49 of 53 clearly different pairs of molecules' rates rightly, but its differences are about as far off as the measured ones are large. Against 19 etch rates of Si, Ge and their compounds, each taken as one site's barrier, it's 27 kJ/mol (30%) off, and orders only 16 of 21 clear pairs rightly, so it doesn't predict selectivities. Its 22 activation energies are 30 kJ/mol (51%) too low on average. No molecule tested an oxidation, fluoride's attack on Si, or any bond of Si or Ge but Si–O, and nothing tested HfO₂, ZrO₂, a low-k film or any III–V compound but AlN. For Si–O bonds, ωB97M-V's barriers are 13 kJ/mol (19%) too high on average for four methylsiloxanes with H₃O⁺ and OH⁻, but 30 (30%) too low against six etch rates of silica. In our own tests, three new searches in place of the one, with an earlier and less thorough way of following them up, moved 102 barriers by 4 kJ/mol (6%) on average, 13 of them by over 10, and by at most 26. Converging and vibrating the structures again in a triple-zeta basis on every atom moved 21 smaller cases' barriers by 1.2 kJ/mol (1.4%) on average, and by at most 4. The forces leave out the grid's response. Adding it, on a finer grid, moved 34 structures' free energies by 0.3 kJ/mol on average (0.4% of a typical barrier), and by at most 3.", "separate_reactants": {"about": "The zero of every level is the cluster alone at 1 mol/L, and the etchant together with its waters at 1 mol/L, each in the continuum.", "cluster": {"centre": "Si6", "centre's_charge": 2.15, "centre's_neighbours": [{"atoms": "Si6–O5", "group": "O(Ge), which leaves", "length_ang": 1.58, "bond_order": 0.82, "charge": -0.99, "hydrogen_bonds_accepted": 0}, {"atoms": "Si6–F7", "group": "F", "length_ang": 1.585, "bond_order": 0.66, "charge": -0.57, "hydrogen_bonds_accepted": 0, "angle_from_the_leaving_atom": 110}, {"atoms": "Si6–F8", "group": "F", "length_ang": 1.587, "bond_order": 0.66, "charge": -0.57, "hydrogen_bonds_accepted": 0, "angle_from_the_leaving_atom": 113}, {"atoms": "Si6–F9", "group": "F", "length_ang": 1.586, "bond_order": 0.66, "charge": -0.57, "hydrogen_bonds_accepted": 0, "angle_from_the_leaving_atom": 113}], "highest_filled_eV": -11.85, "lowest_empty_eV": 0.317}, "etchant_with_its_waters": {"molecules": "H₃PO₄ + 3 H₂O", "highest_filled_eV": -11.023, "imaginary_modes_counted_as_real_per_cm": ["14i"]}}, "mechanism": "associative: the centre takes a new group, and the bond breaks afterwards", "lowest_path_found": [{"point": "saddle 1", "what": "Between the two ends of its descents, Si6–O14 forms.", "unstable_mode_per_cm": "111i", "that_mode_mostly_changes": ["Si6–O14"], "free_energy_at_25_C_kJ_per_mol": {"ωB97M-V": 13.5, "PBE0-D3(BJ)": 14.2, "r²SCAN-D4": 8.0, "LC-ωPBE-D3(BJ)": 15.7, "ωB97M-V in C-PCM": 9.9}, "energy_without_thermal_terms_by_ωB97M-V_kJ_per_mol": -59.3, "centre": "Si6", "centre's_charge": 2.07, "centre's_neighbours": [{"atoms": "Si6–O5", "group": "O(Ge), which leaves", "length_ang": 1.603, "bond_order": 0.79, "charge": -0.98, "hydrogen_bonds_accepted": 0}, {"atoms": "Si6–F7", "group": "F", "length_ang": 1.604, "bond_order": 0.62, "charge": -0.56, "hydrogen_bonds_accepted": 1, "angle_from_the_leaving_atom": 119}, {"atoms": "Si6–F8", "group": "F", "length_ang": 1.595, "bond_order": 0.64, "charge": -0.57, "hydrogen_bonds_accepted": 0, "angle_from_the_leaving_atom": 121}, {"atoms": "Si6–F9", "group": "F", "length_ang": 1.62, "bond_order": 0.6, "charge": -0.6, "hydrogen_bonds_accepted": 0, "angle_from_the_leaving_atom": 101}, {"atoms": "Si6–O14", "group": "O(P)", "length_ang": 2.309, "bond_order": 0.21, "charge": -1.0, "hydrogen_bonds_accepted": 0, "angle_from_the_leaving_atom": 82}]}, {"point": "intermediate 1", "what": "an adduct", "molecules": "GeSiH₆PO₈F₃ + 3 H₂O", "free_energy_at_25_C_kJ_per_mol": {"ωB97M-V": -2.9, "PBE0-D3(BJ)": -5.4, "r²SCAN-D4": -11.0, "LC-ωPBE-D3(BJ)": -6.6, "ωB97M-V in C-PCM": -0.8}, "energy_without_thermal_terms_by_ωB97M-V_kJ_per_mol": -73.6, "centre": "Si6", "centre's_charge": 2.02, "centre's_neighbours": [{"atoms": "Si6–O5", "group": "O(Ge), which leaves", "length_ang": 1.644, "bond_order": 0.72, "charge": -0.98, "hydrogen_bonds_accepted": 0}, {"atoms": "Si6–F7", "group": "F", "length_ang": 1.637, "bond_order": 0.58, "charge": -0.58, "hydrogen_bonds_accepted": 1, "angle_from_the_leaving_atom": 120}, {"atoms": "Si6–F8", "group": "F", "length_ang": 1.628, "bond_order": 0.6, "charge": -0.59, "hydrogen_bonds_accepted": 0, "angle_from_the_leaving_atom": 124}, {"atoms": "Si6–F9", "group": "F", "length_ang": 1.669, "bond_order": 0.55, "charge": -0.63, "hydrogen_bonds_accepted": 0, "angle_from_the_leaving_atom": 93}, {"atoms": "Si6–O14", "group": "O(P)", "length_ang": 1.829, "bond_order": 0.45, "charge": -0.97, "hydrogen_bonds_accepted": 0, "angle_from_the_leaving_atom": 89}]}, {"point": "saddle 2", "what": "Between the two ends of its descents, Si6–O15 forms.", "unstable_mode_per_cm": "37i", "that_mode_mostly_changes": ["Si6–O15"], "free_energy_at_25_C_kJ_per_mol": {"ωB97M-V": 22.3, "PBE0-D3(BJ)": 23.7, "r²SCAN-D4": 16.0, "LC-ωPBE-D3(BJ)": 21.5, "ωB97M-V in C-PCM": 27.8}, "energy_without_thermal_terms_by_ωB97M-V_kJ_per_mol": -54.3, "centre": "Si6", "centre's_charge": 2.0, "centre's_neighbours": [{"atoms": "Si6–O5", "group": "O(Ge), which leaves", "length_ang": 1.648, "bond_order": 0.69, "charge": -0.97, "hydrogen_bonds_accepted": 0}, {"atoms": "Si6–F7", "group": "F", "length_ang": 1.663, "bond_order": 0.57, "charge": -0.62, "hydrogen_bonds_accepted": 0, "angle_from_the_leaving_atom": 98}, {"atoms": "Si6–F8", "group": "F", "length_ang": 1.664, "bond_order": 0.55, "charge": -0.59, "hydrogen_bonds_accepted": 1, "angle_from_the_leaving_atom": 107}, {"atoms": "Si6–F9", "group": "F", "length_ang": 1.659, "bond_order": 0.56, "charge": -0.61, "hydrogen_bonds_accepted": 0, "angle_from_the_leaving_atom": 108}, {"atoms": "Si6–O12", "group": "O(P)", "length_ang": 1.764, "bond_order": 0.52, "charge": -0.98, "hydrogen_bonds_accepted": 0, "angle_from_the_leaving_atom": 98}, {"atoms": "Si6–O15", "group": "OH₂", "length_ang": 3.0, "bond_order": 0.05, "charge": -0.71, "hydrogen_bonds_accepted": 1, "angle_from_the_leaving_atom": 173}], "other_imaginary_modes_counted_as_real_per_cm": ["56i"]}, {"point": "intermediate 2", "what": "an adduct", "molecules": "GeSiH₈PO₉F₃ + 2 H₂O", "free_energy_at_25_C_kJ_per_mol": {"ωB97M-V": 10.7, "PBE0-D3(BJ)": 16.1, "r²SCAN-D4": 7.9, "LC-ωPBE-D3(BJ)": 8.2, "ωB97M-V in C-PCM": 14.1}, "energy_without_thermal_terms_by_ωB97M-V_kJ_per_mol": -70.5, "centre": "Si6", "centre's_charge": 1.96, "centre's_neighbours": [{"atoms": "Si6–O5", "group": "O(Ge), which leaves", "length_ang": 1.723, "bond_order": 0.58, "charge": -0.98, "hydrogen_bonds_accepted": 0}, {"atoms": "Si6–F7", "group": "F", "length_ang": 1.67, "bond_order": 0.54, "charge": -0.63, "hydrogen_bonds_accepted": 0, "angle_from_the_leaving_atom": 96}, {"atoms": "Si6–F8", "group": "F", "length_ang": 1.677, "bond_order": 0.53, "charge": -0.64, "hydrogen_bonds_accepted": 0, "angle_from_the_leaving_atom": 91}, {"atoms": "Si6–F9", "group": "F", "length_ang": 1.679, "bond_order": 0.53, "charge": -0.64, "hydrogen_bonds_accepted": 0, "angle_from_the_leaving_atom": 170}, {"atoms": "Si6–O12", "group": "O(P)", "length_ang": 1.841, "bond_order": 0.44, "charge": -0.96, "hydrogen_bonds_accepted": 0, "angle_from_the_leaving_atom": 90}, {"atoms": "Si6–O15", "group": "OH₂", "length_ang": 1.939, "bond_order": 0.36, "charge": -0.68, "hydrogen_bonds_accepted": 0, "angle_from_the_leaving_atom": 86}]}, {"point": "saddle 3", "what": "Between the two ends of its descents, H27 moves from O17 to O5.", "unstable_mode_per_cm": "579i", "that_mode_mostly_changes": ["O5–H27", "O17–H27"], "free_energy_at_25_C_kJ_per_mol": {"ωB97M-V": 25.5, "PBE0-D3(BJ)": 27.6, "r²SCAN-D4": 16.0, "LC-ωPBE-D3(BJ)": 22.4, "ωB97M-V in C-PCM": 34.9}, "energy_without_thermal_terms_by_ωB97M-V_kJ_per_mol": -57.2, "centre": "Si6", "centre's_charge": 1.96, "centre's_neighbours": [{"atoms": "Si6–O5", "group": "O(Ge), which leaves", "length_ang": 1.818, "bond_order": 0.47, "charge": -0.87, "hydrogen_bonds_accepted": 1}, {"atoms": "Si6–F7", "group": "F", "length_ang": 1.668, "bond_order": 0.54, "charge": -0.63, "hydrogen_bonds_accepted": 0, "angle_from_the_leaving_atom": 89}, {"atoms": "Si6–F8", "group": "F", "length_ang": 1.678, "bond_order": 0.52, "charge": -0.61, "hydrogen_bonds_accepted": 1, "angle_from_the_leaving_atom": 90}, {"atoms": "Si6–F9", "group": "F", "length_ang": 1.668, "bond_order": 0.54, "charge": -0.63, "hydrogen_bonds_accepted": 0, "angle_from_the_leaving_atom": 177}, {"atoms": "Si6–O12", "group": "O(P)", "length_ang": 1.784, "bond_order": 0.5, "charge": -0.97, "hydrogen_bonds_accepted": 0, "angle_from_the_leaving_atom": 89}, {"atoms": "Si6–O15", "group": "OH₂", "length_ang": 1.898, "bond_order": 0.4, "charge": -0.68, "hydrogen_bonds_accepted": 0, "angle_from_the_leaving_atom": 88}], "other_changing_bonds": [{"atoms": "O5–H27", "length_ang": 1.23, "bond_order": 0.39}, {"atoms": "O17–H27", "length_ang": 1.19, "bond_order": 0.43}]}, {"point": "intermediate 3", "what": "an adduct", "molecules": "GeSiH₈PO₉F₃ + 2 H₂O", "free_energy_at_25_C_kJ_per_mol": {"ωB97M-V": 16.3, "PBE0-D3(BJ)": 25.4, "r²SCAN-D4": 16.0, "LC-ωPBE-D3(BJ)": 16.3, "ωB97M-V in C-PCM": 24.3}, "energy_without_thermal_terms_by_ωB97M-V_kJ_per_mol": -71.2, "centre": "Si6", "centre's_charge": 1.97, "centre's_neighbours": [{"atoms": "Si6–O5", "group": "OH(Ge), which leaves", "length_ang": 1.865, "bond_order": 0.41, "charge": -0.8, "hydrogen_bonds_accepted": 0}, {"atoms": "Si6–F7", "group": "F", "length_ang": 1.664, "bond_order": 0.54, "charge": -0.63, "hydrogen_bonds_accepted": 0, "angle_from_the_leaving_atom": 87}, {"atoms": "Si6–F8", "group": "F", "length_ang": 1.661, "bond_order": 0.55, "charge": -0.63, "hydrogen_bonds_accepted": 0, "angle_from_the_leaving_atom": 90}, {"atoms": "Si6–F9", "group": "F", "length_ang": 1.661, "bond_order": 0.55, "charge": -0.63, "hydrogen_bonds_accepted": 0, "angle_from_the_leaving_atom": 175}, {"atoms": "Si6–O12", "group": "O(P)", "length_ang": 1.79, "bond_order": 0.49, "charge": -0.97, "hydrogen_bonds_accepted": 0, "angle_from_the_leaving_atom": 85}, {"atoms": "Si6–O15", "group": "OH₂", "length_ang": 1.884, "bond_order": 0.42, "charge": -0.7, "hydrogen_bonds_accepted": 0, "angle_from_the_leaving_atom": 88}]}, {"point": "saddle 4", "what": "Between the two ends of its descents, H29 moves from O15 to O16.", "unstable_mode_per_cm": "483i", "that_mode_mostly_changes": ["O15–H29", "O16–H29"], "free_energy_at_25_C_kJ_per_mol": {"ωB97M-V": 26.0, "PBE0-D3(BJ)": 29.0, "r²SCAN-D4": 17.8, "LC-ωPBE-D3(BJ)": 22.2, "ωB97M-V in C-PCM": 32.4}, "energy_without_thermal_terms_by_ωB97M-V_kJ_per_mol": -51.0, "note": "By ωB97M-V, with the thermal terms, it lies under a neighbouring minimum, and so is no barrier from that side.", "centre": "Si6", "centre's_charge": 1.96, "centre's_neighbours": [{"atoms": "Si6–O5", "group": "OH(Ge), which leaves", "length_ang": 1.929, "bond_order": 0.36, "charge": -0.77, "hydrogen_bonds_accepted": 0}, {"atoms": "Si6–F7", "group": "F", "length_ang": 1.682, "bond_order": 0.53, "charge": -0.6, "hydrogen_bonds_accepted": 1, "angle_from_the_leaving_atom": 178}, {"atoms": "Si6–F8", "group": "F", "length_ang": 1.669, "bond_order": 0.54, "charge": -0.63, "hydrogen_bonds_accepted": 0, "angle_from_the_leaving_atom": 87}, {"atoms": "Si6–F9", "group": "F", "length_ang": 1.668, "bond_order": 0.55, "charge": -0.63, "hydrogen_bonds_accepted": 0, "angle_from_the_leaving_atom": 88}, {"atoms": "Si6–O12", "group": "O(P)", "length_ang": 1.745, "bond_order": 0.51, "charge": -0.98, "hydrogen_bonds_accepted": 0, "angle_from_the_leaving_atom": 83}, {"atoms": "Si6–O15", "group": "OH", "length_ang": 1.809, "bond_order": 0.48, "charge": -0.77, "hydrogen_bonds_accepted": 2, "angle_from_the_leaving_atom": 88}], "other_changing_bonds": [{"atoms": "O15–H29", "length_ang": 1.243, "bond_order": 0.39}, {"atoms": "O16–H29", "length_ang": 1.178, "bond_order": 0.45}]}, {"point": "intermediate 4", "what": "an adduct", "molecules": "GeSiH₈PO₉F₃ + 2 H₂O", "free_energy_at_25_C_kJ_per_mol": {"ωB97M-V": 26.2, "PBE0-D3(BJ)": 30.3, "r²SCAN-D4": 20.0, "LC-ωPBE-D3(BJ)": 24.3, "ωB97M-V in C-PCM": 25.6}, "energy_without_thermal_terms_by_ωB97M-V_kJ_per_mol": -54.9, "centre": "Si6", "centre's_charge": 1.95, "centre's_neighbours": [{"atoms": "Si6–O5", "group": "OH(Ge), which leaves", "length_ang": 1.998, "bond_order": 0.33, "charge": -0.78, "hydrogen_bonds_accepted": 0}, {"atoms": "Si6–F7", "group": "F", "length_ang": 1.682, "bond_order": 0.52, "charge": -0.6, "hydrogen_bonds_accepted": 1, "angle_from_the_leaving_atom": 176}, {"atoms": "Si6–F8", "group": "F", "length_ang": 1.671, "bond_order": 0.54, "charge": -0.63, "hydrogen_bonds_accepted": 0, "angle_from_the_leaving_atom": 87}, {"atoms": "Si6–F9", "group": "F", "length_ang": 1.674, "bond_order": 0.54, "charge": -0.63, "hydrogen_bonds_accepted": 0, "angle_from_the_leaving_atom": 85}, {"atoms": "Si6–O12", "group": "O(P)", "length_ang": 1.78, "bond_order": 0.47, "charge": -0.96, "hydrogen_bonds_accepted": 0, "angle_from_the_leaving_atom": 83}, {"atoms": "Si6–O15", "group": "OH", "length_ang": 1.738, "bond_order": 0.57, "charge": -0.86, "hydrogen_bonds_accepted": 2, "angle_from_the_leaving_atom": 87}]}, {"point": "saddle 5", "what": "Between the two ends of its descents, Si6–O5 breaks.", "unstable_mode_per_cm": "33i", "that_mode_mostly_changes": ["O5–Si6"], "free_energy_at_25_C_kJ_per_mol": {"ωB97M-V": 36.8, "PBE0-D3(BJ)": 35.6, "r²SCAN-D4": 27.7, "LC-ωPBE-D3(BJ)": 34.0, "ωB97M-V in C-PCM": 42.5}, "energy_without_thermal_terms_by_ωB97M-V_kJ_per_mol": -40.6, "centre": "Si6", "centre's_charge": 2.0, "centre's_neighbours": [{"atoms": "Si6–O5", "group": "OH(Ge), which leaves", "length_ang": 3.095, "bond_order": 0.04, "charge": -0.85, "hydrogen_bonds_accepted": 0}, {"atoms": "Si6–F7", "group": "F", "length_ang": 1.626, "bond_order": 0.6, "charge": -0.6, "hydrogen_bonds_accepted": 0, "angle_from_the_leaving_atom": 174}, {"atoms": "Si6–F8", "group": "F", "length_ang": 1.676, "bond_order": 0.55, "charge": -0.63, "hydrogen_bonds_accepted": 0, "angle_from_the_leaving_atom": 88}, {"atoms": "Si6–F9", "group": "F", "length_ang": 1.649, "bond_order": 0.58, "charge": -0.6, "hydrogen_bonds_accepted": 0, "angle_from_the_leaving_atom": 69}, {"atoms": "Si6–O12", "group": "O(P)", "length_ang": 1.758, "bond_order": 0.52, "charge": -0.98, "hydrogen_bonds_accepted": 0, "angle_from_the_leaving_atom": 82}, {"atoms": "Si6–O15", "group": "OH", "length_ang": 1.69, "bond_order": 0.65, "charge": -0.85, "hydrogen_bonds_accepted": 2, "angle_from_the_leaving_atom": 75}]}, {"point": "the products' complex", "molecules": "SiH₃PO₅F₃⁻ + GeH₄O₄ + H₃O⁺ + H₂O", "free_energy_at_25_C_kJ_per_mol": {"ωB97M-V": 25.4, "PBE0-D3(BJ)": 21.0, "r²SCAN-D4": 16.3, "LC-ωPBE-D3(BJ)": 22.4, "ωB97M-V in C-PCM": 36.4}, "energy_without_thermal_terms_by_ωB97M-V_kJ_per_mol": -59.2, "centre": "Si6", "centre's_charge": 2.02, "centre's_neighbours": [{"atoms": "Si6–O5", "group": "OH(Ge), which leaves", "length_ang": 3.856, "bond_order": 0, "charge": -0.86, "hydrogen_bonds_accepted": 0}, {"atoms": "Si6–F7", "group": "F", "length_ang": 1.628, "bond_order": 0.61, "charge": -0.59, "hydrogen_bonds_accepted": 0}, {"atoms": "Si6–F8", "group": "F", "length_ang": 1.679, "bond_order": 0.55, "charge": -0.63, "hydrogen_bonds_accepted": 0}, {"atoms": "Si6–F9", "group": "F", "length_ang": 1.642, "bond_order": 0.58, "charge": -0.58, "hydrogen_bonds_accepted": 1}, {"atoms": "Si6–O12", "group": "O(P)", "length_ang": 1.757, "bond_order": 0.52, "charge": -0.98, "hydrogen_bonds_accepted": 0}, {"atoms": "Si6–O15", "group": "OH", "length_ang": 1.676, "bond_order": 0.67, "charge": -0.86, "hydrogen_bonds_accepted": 2}]}], "barrier": {"at_25_C_kJ_per_mol": {"ωB97M-V": 39.7, "PBE0-D3(BJ)": 41.0, "r²SCAN-D4": 38.7, "LC-ωPBE-D3(BJ)": 40.6, "ωB97M-V in C-PCM": 43.2}, "range_over_the_methods_kJ_per_mol": 4.5, "that_range_as_percent_of_ωB97M-V's_barrier": 11, "by_ωB97M-V_it_runs": "from intermediate 1 to saddle 5", "its_parts_by_ωB97M-V_kJ_per_mol": {"energy_in_a_vacuum": 21.4, "the_continuum": 11.6, "zero_point_energy": 3.6, "thermal_enthalpy": -3.8, "minus_T_times_entropy": 6.8}, "the_same_rise_by_the_structures'_B3LYP-D4_kJ_per_mol": 42.4}, "rates": [{"celsius": 25, "barrier_by_ωB97M-V_kJ_per_mol": 39.7, "log10_of_the_rate_per_second_with_1_mol_per_L_of_etchant": {"ωB97M-V": 5.8, "PBE0-D3(BJ)": 5.6, "r²SCAN-D4": 6.0, "LC-ωPBE-D3(BJ)": 5.7, "ωB97M-V in C-PCM": 5.2}, "log10_of_the_dilute_rate_constant_from_the_separate_reactants_by_ωB97M-V_L_per_mol_s": 6.4}, {"celsius": 80, "barrier_by_ωB97M-V_kJ_per_mol": 50.3, "log10_of_the_rate_per_second_with_1_mol_per_L_of_etchant": {"ωB97M-V": 5.4, "PBE0-D3(BJ)": 5.6, "r²SCAN-D4": 6.8, "LC-ωPBE-D3(BJ)": 5.8, "ωB97M-V in C-PCM": 4.6}}, {"celsius": 160, "barrier_by_ωB97M-V_kJ_per_mol": 70.0, "log10_of_the_rate_per_second_with_1_mol_per_L_of_etchant": {"ωB97M-V": 4.5, "PBE0-D3(BJ)": 4.6, "r²SCAN-D4": 5.6, "LC-ωPBE-D3(BJ)": 4.8, "ωB97M-V in C-PCM": 3.8}}], "no_reactants'_complex": "By ωB97M-V at 25 °C, the lowest that was found lies above both the separate reactants and a saddle or held point that leads on from it, so it's left out, and the path starts from the separate reactants.", "another_path": {"mechanism": "associative: the centre takes a new group, and the bond breaks afterwards", "points": ["saddle 1", "intermediate 1", {"point": "saddle 6", "what": "Between the two ends of its descents, H25 moves from O15 to O5.", "unstable_mode_per_cm": "443i", "that_mode_mostly_changes": ["O15–H25", "O5–H25"], "free_energy_at_25_C_kJ_per_mol": {"ωB97M-V": 42.6, "PBE0-D3(BJ)": 32.6, "r²SCAN-D4": 24.2, "LC-ωPBE-D3(BJ)": 36.8, "ωB97M-V in C-PCM": 56.8}, "energy_without_thermal_terms_by_ωB97M-V_kJ_per_mol": -34.6, "centre": "Si6", "centre's_charge": 2.04, "centre's_neighbours": [{"atoms": "Si6–O5", "group": "OH(Ge), which leaves", "length_ang": 1.82, "bond_order": 0.47, "charge": -0.86, "hydrogen_bonds_accepted": 0}, {"atoms": "Si6–F7", "group": "F", "length_ang": 1.633, "bond_order": 0.59, "charge": -0.59, "hydrogen_bonds_accepted": 0, "angle_from_the_leaving_atom": 87}, {"atoms": "Si6–F8", "group": "F", "length_ang": 1.667, "bond_order": 0.56, "charge": -0.63, "hydrogen_bonds_accepted": 0, "angle_from_the_leaving_atom": 172}, {"atoms": "Si6–F9", "group": "F", "length_ang": 1.629, "bond_order": 0.6, "charge": -0.59, "hydrogen_bonds_accepted": 0, "angle_from_the_leaving_atom": 86}, {"atoms": "Si6–O14", "group": "O(P)", "length_ang": 1.653, "bond_order": 0.66, "charge": -0.99, "hydrogen_bonds_accepted": 0, "angle_from_the_leaving_atom": 95}], "other_changing_bonds": [{"atoms": "O5–H25", "length_ang": 1.175, "bond_order": 0.44}, {"atoms": "O15–H25", "length_ang": 1.244, "bond_order": 0.38}]}, {"point": "intermediate 5", "what": "an adduct", "molecules": "GeSiH₆PO₈F₃ + 3 H₂O", "free_energy_at_25_C_kJ_per_mol": {"ωB97M-V": 30.6, "PBE0-D3(BJ)": 27.1, "r²SCAN-D4": 21.1, "LC-ωPBE-D3(BJ)": 28.4, "ωB97M-V in C-PCM": 31.0}, "energy_without_thermal_terms_by_ωB97M-V_kJ_per_mol": -48.8, "centre": "Si6", "centre's_charge": 2.05, "centre's_neighbours": [{"atoms": "Si6–O5", "group": "OH(Ge), which leaves", "length_ang": 1.838, "bond_order": 0.45, "charge": -0.81, "hydrogen_bonds_accepted": 0}, {"atoms": "Si6–F7", "group": "F", "length_ang": 1.626, "bond_order": 0.6, "charge": -0.58, "hydrogen_bonds_accepted": 0, "angle_from_the_leaving_atom": 86}, {"atoms": "Si6–F8", "group": "F", "length_ang": 1.655, "bond_order": 0.57, "charge": -0.62, "hydrogen_bonds_accepted": 0, "angle_from_the_leaving_atom": 174}, {"atoms": "Si6–F9", "group": "F", "length_ang": 1.621, "bond_order": 0.61, "charge": -0.59, "hydrogen_bonds_accepted": 0, "angle_from_the_leaving_atom": 86}, {"atoms": "Si6–O14", "group": "O(P)", "length_ang": 1.654, "bond_order": 0.64, "charge": -0.97, "hydrogen_bonds_accepted": 0, "angle_from_the_leaving_atom": 93}]}, {"point": "saddle 7", "what": "Between the two ends of its descents, Si6–O5 breaks.", "unstable_mode_per_cm": "84i", "that_mode_mostly_changes": ["O5–Si6"], "free_energy_at_25_C_kJ_per_mol": {"ωB97M-V": 52.6, "PBE0-D3(BJ)": 48.6, "r²SCAN-D4": 41.2, "LC-ωPBE-D3(BJ)": 54.6, "ωB97M-V in C-PCM": 58.0}, "energy_without_thermal_terms_by_ωB97M-V_kJ_per_mol": -27.4, "centre": "Si6", "centre's_charge": 2.09, "centre's_neighbours": [{"atoms": "Si6–O5", "group": "OH(Ge), which leaves", "length_ang": 2.367, "bond_order": 0.18, "charge": -0.84, "hydrogen_bonds_accepted": 0}, {"atoms": "Si6–F7", "group": "F", "length_ang": 1.591, "bond_order": 0.65, "charge": -0.56, "hydrogen_bonds_accepted": 0, "angle_from_the_leaving_atom": 78}, {"atoms": "Si6–F8", "group": "F", "length_ang": 1.613, "bond_order": 0.62, "charge": -0.59, "hydrogen_bonds_accepted": 0, "angle_from_the_leaving_atom": 174}, {"atoms": "Si6–F9", "group": "F", "length_ang": 1.589, "bond_order": 0.65, "charge": -0.57, "hydrogen_bonds_accepted": 0, "angle_from_the_leaving_atom": 77}, {"atoms": "Si6–O14", "group": "O(P)", "length_ang": 1.607, "bond_order": 0.73, "charge": -0.98, "hydrogen_bonds_accepted": 0, "angle_from_the_leaving_atom": 84}]}, "the products' complex"], "barrier_at_25_C_kJ_per_mol": {"ωB97M-V": 55.5, "PBE0-D3(BJ)": 54.0, "r²SCAN-D4": 52.2, "LC-ωPBE-D3(BJ)": 61.2, "ωB97M-V in C-PCM": 58.8}}, "net_reaction": {"about": "That bond's reaction with the neutral reagent, between separate molecules in the continuum with no explicit water, each at 1 mol/L but for water, which is pure. Against eight measured equilibria, ωB97M-V's net reactions are 28 kJ/mol (109%) too favourable for the four in which HF replaces a borate's OH, and 6 (47%) off on average for the rest.", "smiles": "O=P(O)(O)O + [OH][Ge]([OH])([OH])[O][Si](F)(F)F >> O=P(O)(O)O[Si](F)(F)F + [OH][Ge]([OH])([OH])[OH]", "free_energy_at_25_C_kJ_per_mol": {"ωB97M-V": 21.0, "PBE0-D3(BJ)": 20.2, "r²SCAN-D4": 19.9, "LC-ωPBE-D3(BJ)": 20.9, "CCSD(T)": 19.0, "ωB97M-V in C-PCM": 22.2}, "energy_without_thermal_terms_by_ωB97M-V_kJ_per_mol": 22.5}, "starts_in_the_search": 9754, "series": ["SiF₃ bound to a glass's dopant through O, in which what changes is the group that leaves", "SiF₃–OGe(OH)₃ with each etchant"], "structures_ang": {"the separate cluster": ["O -0.639 -1.499 -1.902", "Ge 0.127 -1.012 -0.395", "O -0.055 -2.439 0.616", "O 1.752 -0.330 -0.516", "O -0.787 0.347 0.323", "Si -0.671 1.840 0.829", "F -2.100 2.400 1.221", "F -0.073 2.823 -0.263", "F 0.247 1.987 2.114", "H -0.573 -0.823 -2.597", "H 0.378 -2.349 1.482", "H 2.395 -0.945 -0.910"], "saddle 1": ["O -0.711 -2.133 3.391", "Ge -0.496 -1.213 1.897", "O -1.767 0.006 1.719", "O -0.462 -2.471 0.660", "O 1.058 -0.348 2.066", "Si 2.190 0.286 1.124", "F 3.050 -0.690 0.186", "F 2.033 1.751 0.513", "F 3.335 0.619 2.220", "O -0.422 2.006 -1.330", "P 0.005 0.545 -1.663", "O 0.937 0.663 -2.904", "O -1.252 -0.218 -2.219", "O 0.624 -0.183 -0.506", "O -3.264 -0.404 -0.515", "O -1.073 2.544 1.065", "O 3.214 -0.503 -2.719", "H -0.929 -1.572 4.154", "H -2.353 -0.172 0.937", "H -0.120 -2.067 -0.161", "H -0.665 2.227 -0.348", "H 1.839 0.180 -2.844", "H -2.032 -0.289 -1.589", "H -3.957 0.262 -0.654", "H -3.719 -1.262 -0.546", "H -0.316 2.860 1.581", "H -1.293 1.650 1.431", "H 3.232 -1.362 -3.172", "H 3.316 -0.711 -1.774"], "intermediate 1": ["O -0.751 -2.092 3.428", "Ge -0.500 -1.192 1.925", "O -1.778 0.022 1.698", "O -0.540 -2.486 0.719", "O 1.066 -0.372 2.060", "Si 2.048 0.307 0.929", "F 3.019 -0.646 0.019", "F 2.036 1.894 0.563", "F 3.275 0.549 2.034", "O -0.484 2.101 -1.231", "P 0.122 0.722 -1.550", "O 1.142 0.943 -2.688", "O -0.971 -0.233 -2.121", "O 0.744 0.053 -0.328", "O -3.101 -0.518 -0.636", "O -1.147 2.571 1.116", "O 3.044 -0.722 -2.802", "H -0.840 -1.517 4.205", "H -2.326 -0.177 0.896", "H -0.317 -2.157 -0.168", "H -0.750 2.322 -0.223", "H 1.900 0.240 -2.785", "H -1.806 -0.356 -1.562", "H -3.821 0.089 -0.873", "H -3.489 -1.409 -0.667", "H -0.389 2.884 1.636", "H -1.356 1.662 1.458", "H 2.795 -1.571 -3.200", "H 3.177 -0.909 -1.853"], "saddle 2": ["O 2.620 0.424 -1.766", "Ge 1.021 0.118 -2.460", "O -0.050 1.553 -2.321", "O 1.244 -0.327 -4.156", "O 0.169 -1.238 -1.756", "Si -0.229 -1.715 -0.229", "F -0.623 -3.295 -0.567", "F -1.853 -1.419 -0.021", "F 1.145 -2.265 0.520", "O 0.713 -0.192 2.992", "P 0.936 0.508 1.612", "O 0.024 -0.164 0.571", "O 0.737 1.983 1.655", "O 2.456 0.248 1.196", "O -0.787 -2.264 2.667", "O -2.907 1.113 0.475", "O -0.976 2.656 -0.149", "H 2.629 0.498 -0.791", "H 0.167 2.247 -2.967", "H 1.791 0.308 -4.648", "H 0.124 -1.023 2.955", "H -0.592 2.249 -0.995", "H 2.716 -0.692 1.219", "H -0.432 -3.090 3.032", "H -1.683 -2.185 3.032", "H -2.579 0.206 0.305", "H -1.795 2.071 0.090", "H -3.698 1.212 -0.078", "H -0.286 2.475 0.584"], "intermediate 2": ["O 0.454 1.766 3.736", "Ge 0.098 0.796 2.293", "O -1.249 1.530 1.362", "O -0.548 -0.745 2.916", "O 1.485 0.720 1.261", "Si 1.965 -0.279 -0.058", "F 2.237 -1.651 0.853", "F 3.547 0.261 0.078", "F 2.320 -1.037 -1.513", "O -1.966 -1.926 -0.824", "P -0.998 -0.777 -1.176", "O 0.221 -0.824 -0.282", "O -1.691 0.618 -1.035", "O -0.726 -0.986 -2.688", "O 1.604 1.268 -1.170", "O -2.341 -2.322 1.624", "O 0.898 0.775 -3.722", "H 0.957 2.571 3.527", "H -2.051 1.683 1.889", "H 0.098 -1.254 3.433", "H -2.145 -2.090 0.200", "H 1.398 1.143 -2.136", "H -0.126 -0.310 -3.143", "H 1.593 0.403 -4.291", "H 0.978 1.915 -0.805", "H -1.578 1.030 -0.116", "H -1.703 -1.740 2.111", "H 0.494 1.497 -4.233", "H -3.224 -2.036 1.906"], "saddle 3": ["O 0.622 3.037 -1.569", "Ge 1.065 1.696 -0.504", "O 2.268 2.122 0.712", "O 1.749 0.337 -1.434", "O -0.500 1.234 0.228", "Si -0.784 0.521 1.876", "F -2.131 1.494 2.020", "F 0.267 1.638 2.556", "F -1.081 -0.216 3.343", "O 2.255 -1.749 0.128", "P 0.894 -1.933 0.891", "O 0.574 -0.599 1.582", "O -0.234 -2.418 0.033", "O 1.209 -3.036 1.974", "O -1.938 -0.752 1.070", "O -0.413 -1.068 -2.379", "O -2.071 0.784 -1.550", "H 1.316 3.256 -2.213", "H 1.858 2.087 1.599", "H 1.046 -0.112 -1.971", "H 2.229 -0.967 -0.504", "H -0.482 -1.615 -3.177", "H 1.919 -2.822 2.606", "H -1.493 -1.471 0.530", "H -2.723 -0.427 0.597", "H -2.142 1.540 -2.158", "H -1.345 1.063 -0.649", "H -1.551 0.063 -2.025", "H -0.382 -1.687 -1.610"], "intermediate 3": ["O 1.236 2.817 -1.385", "Ge 1.285 1.202 -0.688", "O 2.862 0.904 0.024", "O 0.886 0.045 -1.969", "O -0.042 1.119 0.561", "Si -0.333 -0.241 1.802", "F -1.551 0.711 2.417", "F 0.825 0.413 2.796", "F -0.647 -1.530 2.802", "O 1.780 -2.329 -1.106", "P 1.023 -2.536 0.259", "O 0.935 -1.125 0.900", "O -0.296 -3.214 0.151", "O 2.000 -3.442 1.106", "O -1.609 -0.965 0.620", "O -2.020 2.568 -0.269", "O -1.863 0.189 -1.741", "H 1.513 3.512 -0.763", "H 2.873 0.062 0.514", "H -0.098 0.004 -2.079", "H 1.476 -1.506 -1.588", "H -1.766 3.457 -0.566", "H 2.907 -3.106 1.216", "H -1.379 -1.913 0.409", "H -1.745 -0.519 -0.273", "H -2.567 -0.117 -2.332", "H -0.821 1.739 0.347", "H -2.087 1.109 -1.484", "H -2.780 2.694 0.322"], "saddle 4": ["O 1.227 2.248 3.652", "Ge 0.598 1.709 2.100", "O 1.360 2.724 0.868", "O -1.144 1.802 1.912", "O 1.052 -0.054 1.911", "Si 0.421 -1.259 0.544", "F -0.142 -2.273 -0.674", "F 0.534 -2.464 1.694", "F 2.010 -1.466 0.082", "O 1.180 0.303 -2.755", "P 0.069 0.830 -1.779", "O 0.270 0.213 -0.381", "O -1.310 0.629 -2.321", "O 0.413 2.354 -1.604", "O -1.265 -0.918 1.104", "O -2.906 -0.481 -0.619", "O 0.988 -2.250 -3.188", "H 0.837 1.779 4.410", "H 2.322 2.824 0.978", "H -1.479 0.913 1.658", "H 1.103 -0.681 -3.000", "H -2.357 -0.038 -1.355", "H 0.838 2.573 -0.726", "H -1.595 -1.535 1.776", "H 0.548 -2.479 -2.343", "H -3.259 -1.309 -0.986", "H 1.468 -0.468 2.689", "H 0.354 -2.490 -3.881", "H -2.133 -0.738 0.233"], "intermediate 4": ["O 2.155 2.259 3.157", "Ge 1.163 1.643 1.839", "O 1.742 2.484 0.384", "O -0.564 1.881 1.982", "O 1.363 -0.169 1.762", "Si 0.232 -1.388 0.655", "F -0.662 -2.386 -0.362", "F 0.418 -2.531 1.860", "F 1.682 -1.846 -0.045", "O 0.666 -0.209 -2.947", "P -0.082 0.561 -1.833", "O 0.156 0.011 -0.442", "O -1.587 0.572 -2.179", "O 0.478 2.014 -1.871", "O -1.151 -0.693 1.445", "O -3.091 0.160 -0.222", "O 0.126 -2.697 -2.987", "H 1.948 1.848 4.013", "H 2.709 2.579 0.336", "H -0.996 0.997 1.832", "H 0.435 -1.215 -3.035", "H -3.469 0.974 0.146", "H 1.009 2.266 -1.051", "H -1.427 -1.183 2.233", "H -0.620 -2.930 -3.564", "H -2.253 0.450 -1.367", "H 2.279 -0.483 1.872", "H -0.210 -2.798 -2.072", "H -2.447 -0.172 0.462"], "saddle 5": ["O -1.303 1.257 1.734", "Ge 0.267 1.190 2.522", "O 0.266 2.051 4.070", "O 1.456 2.094 1.534", "O 0.683 -0.532 2.632", "Si -0.106 -1.998 0.023", "F -0.359 -2.737 -1.403", "F -0.541 -3.314 0.966", "F 1.469 -2.281 0.417", "O 2.463 -1.051 -2.062", "P 1.562 0.115 -1.481", "O 0.384 -0.463 -0.680", "O 1.090 0.944 -2.632", "O 2.512 0.879 -0.502", "O -1.501 -1.178 0.510", "O -2.808 0.205 -1.472", "O -1.296 0.781 -3.382", "H -1.459 0.411 1.245", "H -0.294 1.622 4.738", "H 2.141 2.535 2.066", "H 2.837 -1.650 -1.390", "H -2.346 -0.285 -0.747", "H 2.085 1.367 0.276", "H -2.105 -1.715 1.047", "H -1.367 0.066 -4.039", "H -0.296 0.836 -3.072", "H 1.638 -0.692 2.703", "H -1.914 0.532 -2.560", "H -3.157 1.011 -1.061"], "the products' complex": ["O -1.201 1.198 0.949", "Ge 0.185 1.614 1.981", "O -0.407 2.936 2.986", "O 1.595 2.106 0.991", "O 0.731 0.267 2.981", "Si -0.014 -2.358 0.256", "F 0.287 -3.414 -0.946", "F -0.529 -3.616 1.243", "F 1.215 -2.033 1.293", "O 2.408 -1.301 -2.446", "P 1.603 -0.295 -1.529", "O 0.490 -1.033 -0.781", "O 1.049 0.792 -2.390", "O 2.675 0.207 -0.494", "O -1.464 -1.538 0.442", "O -2.625 -0.505 -1.892", "O -1.248 1.621 -1.645", "H -1.330 0.223 0.836", "H 0.305 3.401 3.457", "H 1.413 2.870 0.416", "H 2.848 -2.040 -1.989", "H -2.320 -0.942 -1.063", "H 2.329 0.933 0.110", "H -2.106 -1.981 1.020", "H -0.316 1.339 -1.982", "H -1.185 1.627 -0.638", "H 1.060 -0.492 2.463", "H -1.865 0.812 -1.832", "H -3.584 -0.399 -1.796"], "saddle 6": ["O 0.709 2.173 -1.462", "Ge 1.218 1.876 0.228", "O -0.012 2.516 1.297", "O 2.722 2.690 0.646", "O 1.297 0.079 0.373", "Si 1.252 -0.905 1.904", "F 2.107 0.298 2.602", "F 1.439 -1.834 3.275", "F 1.819 -2.132 0.994", "O -1.807 -1.835 0.303", "P -1.746 -0.710 1.287", "O -1.956 0.694 0.759", "O -2.839 -0.877 2.440", "O -0.384 -0.774 2.097", "O 1.416 -1.015 -1.780", "O -1.166 -1.366 -2.199", "O -1.695 1.108 -1.716", "H 1.347 1.854 -2.125", "H -0.826 1.953 1.222", "H 3.467 2.440 0.073", "H -1.461 -1.664 -1.288", "H -1.869 0.962 -0.696", "H -2.846 -1.752 2.864", "H 1.901 -1.855 -1.729", "H 1.366 -0.481 -0.658", "H 0.474 -1.239 -2.040", "H -1.593 -1.937 -2.856", "H -1.537 0.166 -2.069", "H -0.800 1.567 -1.751"], "intermediate 5": ["O 1.034 2.842 -0.964", "Ge 1.382 2.018 0.547", "O 0.243 2.262 1.865", "O 3.009 2.524 0.973", "O 1.344 0.222 0.138", "Si 1.384 -1.234 1.259", "F 2.136 -0.247 2.309", "F 1.594 -2.528 2.270", "F 2.091 -2.024 0.033", "O -2.349 -1.657 0.020", "P -1.700 -0.755 1.098", "O -1.731 0.706 0.822", "O -2.501 -1.009 2.434", "O -0.266 -1.328 1.339", "O -1.325 1.666 -1.702", "O 0.478 -0.246 -2.211", "O -0.902 -2.553 -1.822", "H 0.156 2.558 -1.324", "H -0.596 1.786 1.640", "H 3.274 2.268 1.872", "H -0.232 0.448 -2.248", "H -0.317 -1.790 -2.058", "H -2.581 -1.938 2.714", "H -2.108 2.006 -2.160", "H 1.064 0.028 -0.839", "H -1.622 1.341 -0.817", "H 1.082 -0.071 -2.950", "H -1.736 -2.046 -0.739", "H -0.308 -3.250 -1.499"], "saddle 7": ["O 2.760 2.795 -0.157", "Ge 1.246 1.888 -0.219", "O 0.433 2.030 -1.816", "O 0.291 2.564 1.097", "O 1.414 0.142 0.012", "Si 1.555 -0.972 2.096", "F 2.608 0.206 2.278", "F 1.822 -1.772 3.471", "F 1.932 -2.115 1.058", "O -1.555 -1.817 0.741", "P -1.460 -0.608 1.610", "O -1.772 0.742 1.020", "O -2.378 -0.728 2.907", "O 0.015 -0.541 2.252", "O 1.155 -1.318 -2.152", "O -1.567 -1.557 -1.895", "O -1.940 0.944 -1.513", "H 3.402 2.502 -0.825", "H 0.440 2.937 -2.168", "H -0.524 2.015 1.206", "H -2.209 -2.120 -2.353", "H -1.933 0.896 -0.480", "H -2.321 -1.586 3.363", "H 0.191 -1.522 -2.169", "H 1.335 -0.423 -0.821", "H 1.597 -2.176 -2.062", "H -1.619 -1.772 -0.921", "H -1.847 -0.035 -1.804", "H -1.074 1.401 -1.754"]}, "run_times": ["search by a learned potential (OrbMol-v2) plus a model of solvation (29 atoms): 1,288 s on 32 vCPUs (Intel Xeon).", "convergence of saddles, with the descents to their ends, by B3LYP-D4 in C-PCM water, in PySCF, 8 runs (29 atoms): 263 to 2,753 s each on 16 vCPUs (AMD EPYC, Intel Xeon).", "relaxation of the lowest candidates by B3LYP-D4 in C-PCM water, in PySCF, 10 runs (29 atoms): 125 to 1,044 s each on 16 vCPUs (AMD EPYC, Intel Xeon).", "vibrations by B3LYP-D4 in C-PCM water, in PySCF, 16 runs (29 atoms): 961 to 1,724 s each on 32 vCPUs (AMD EPYC, Intel Xeon).", "def2-TZVPD single points in PySCF, in four functionals in SMD water, and in ωB97M-V also in C-PCM and a vacuum, 17 runs (29 atoms): 950 to 1,998 s each on 8 vCPUs (AMD EPYC, Intel Xeon).", "search by a learned potential (OrbMol-v2) plus a model of solvation, 3 runs (11 to 17 atoms): 78 to 428 s each on 16 vCPUs (AMD EPYC, Intel Xeon).", "relaxation of the lowest candidates by B3LYP-D4 in C-PCM water, in PySCF (12 atoms): 245 s on 8 vCPUs (AMD EPYC).", "vibrations by B3LYP-D4 in C-PCM water, in PySCF, 3 runs (11 to 17 atoms): 85 to 212 s each on 16 vCPUs (AMD EPYC).", "relaxation of the lowest candidates by B3LYP-D4 in C-PCM water, in PySCF, 4 runs (8 to 17 atoms): 66 to 437 s each on 4 vCPUs (AMD EPYC, Intel Xeon).", "search by a learned potential (OrbMol-v2) plus a model of solvation, 2 runs (8 to 9 atoms): 161 to 198 s each on 4 vCPUs (AMD EPYC, Intel Xeon).", "vibrations by B3LYP-D4 in C-PCM water, in PySCF, 2 runs (8 to 9 atoms): 79 to 126 s each on 4 vCPUs (AMD EPYC).", "def2-TZVPD single points in PySCF, in four functionals in SMD water, and in ωB97M-V also in C-PCM and a vacuum, 5 runs (8 to 17 atoms): 103 to 224 s each on 4 vCPUs (AMD EPYC)."]}